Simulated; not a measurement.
{"formula": "Li3Ni4O8", "space_group": "C2/m", "property": "Bader charges", "method": {"name": "r²SCAN+U (U = 2.4 eV on Ni), with Bader's analysis of the density", "program": "our DFT code", "known_error": "In our tests on over 100 crystals, our DFT code's and VASP's mean charges of an element differed by 0.01 e in the median, and by about 0.3 e at most, in perchlorates, where our DFT code's match a calculation with all the electrons."}, "notes": ["Sites are numbered by element in the order of the structure's list, and are given only where an element's atoms differ by 0.05 e or more.", "A Bader charge is not an oxidation state: in a salt it's usually smaller, and in an alloy it also counts how the atoms share the space.", "Our own script averages the atoms' charges, and gives any maximum of the density on a bond between two like atoms of a non-metal or metalloid to those atoms.", "The remaining notes are on the crystal's structure and ground state.", "In our tests on oxides, the gap in r²SCAN with a U missed measured ones by 0.5 eV on average, and was about as often too wide as too narrow.", "r²SCAN+U can choose the wrong magnetic order, or give one to a crystal that really has none."], "structure": {"cell": {"a": 10.103, "b": 5.538, "c": 5.751, "beta": 124.47}, "sites": [["Li", "2a", 0, 0, 0], ["Li", "4e", 0.25, 0.25, 0], ["Ni", "2c", 0, 0, 0.5], ["Ni", "2d", 0, 0.5, 0.5], ["Ni", "4f", 0.25, 0.25, 0.5], ["O", "4i", 0.2233, 0, 0.7044], ["O", "4i", 0.2475, 0, 0.2796], ["O", "8j", 0.001, 0.2469, 0.7202]], "relaxed_in": "r²SCAN+U (U = 2.4 eV on Ni)", "starting_structure": "a calculated one from the Materials Project"}, "values": {"mean_charges_e": {"Li": 0.91, "Ni": 1.47, "O": -1.07}, "charges_of_unlike_sites_e": {"Ni1": 1.51, "Ni2": 1.45, "Ni3": 1.45, "O1": -1.04, "O2": -1.14, "O3": -1.06}, "mean_basin_volumes_Å3": {"Li": 2.9, "Ni": 7.2, "O": 11.9}}, "ground_state": {"method": "r²SCAN+U", "program": "our DFT code", "energy_above_hull_meV_per_atom": 18, "magnetic_order": "ferrimagnetic"}, "run_times": {"this_property": ["Our DFT code, r²SCAN+U single point with Bader charges (15 atoms, 320 k-points, spin-polarised): 47 s on 16 vCPUs (Intel Xeon)."]}}